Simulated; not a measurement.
{"formula": "SrSO4", "space_group": "I4_1/a", "property": "electric field gradients and quadrupole couplings", "method": {"name": "r²SCAN", "program": "dft", "known_error": "In our tests on 74 crystals, 83 quadrupole couplings of various elements lay typically 10% from the measured ones, and within 25% four times in five, though small ones can be far off."}, "notes": ["The gradients are for atoms at rest. Vzz is the tensor's principal value of largest size. A coupling is the size of eQVzz/h, for the isotope's tabulated quadrupole moment Q (Stone, IAEA, INDC(NDS)-0833, 2021).", "The remaining notes are on the crystal's structure and ground state.", "The gap in r²SCAN is typically 20 to 30% too narrow, by our tests."], "structure": {"origin_choice": 2, "cell": {"a": 5.018, "c": 12.175}, "sites": [["Sr", "4a", 0, 0.25, 0.125], ["S", "4b", 0, 0.25, 0.625], ["O", "16f", 0.0851, 0.0211, 0.6933]], "relaxed_in": "r²SCAN", "starting_structure": "a calculated one from the Open Quantum Materials Database"}, "values": {"sites": {"Sr": {"Vzz_1e21_V_per_m2": -1.02, "asymmetry": 0.0, "isotope": "87Sr", "quadrupole_coupling_size_MHz": 7.54, "highest_NQR_line_MHz": 1.26}, "S": {"Vzz_1e21_V_per_m2": 0.148, "asymmetry": 0.0, "isotope": "33S", "quadrupole_coupling_size_MHz": 0.249, "highest_NQR_line_MHz": 0.124}, "O": {"Vzz_1e21_V_per_m2": 13.9, "asymmetry": 0.11, "Vzz_axis": "towards a neighbouring S", "isotope": "17O", "quadrupole_coupling_size_MHz": 8.6, "highest_NQR_line_MHz": 2.57}}}, "measured": ["Measured on SrSO4 (Pnma): field gradient asymmetry 0.7 (for Sr, by solid-state NMR, on a powder).", "Measured on SrSO4 (Pnma): field gradient asymmetry 0.84 (for S, give or take 0.1, by solid-state NMR).", "Measured on SrSO4 (Pnma): quadrupole coupling 28.3 MHz (for Sr, for ⁸⁷Sr, by solid-state NMR, on a powder).", "Measured on SrSO4 (Pnma): quadrupole coupling 1.31 MHz (for S, for ³³S, by solid-state NMR)."], "ground_state": {"method": "r²SCAN", "program": "dft", "energy_above_hull_meV_per_atom": 37, "magnetic_order": "none"}, "notes_on_the_results": {"notes": ["Among the atoms of O, Vzz lies along 4 different directions.", "By Löwdin's projections, O's p orbital along the axis of Vzz holds 1.44 electrons, and the two across it 1.78 each on average. These counts move charge from anions to cations, so they compare only between sites with like neighbours, and to about 0.03 electron. In our tests such counts followed large changes of a gradient, but not always those of about 10%.", "The remaining notes are on the crystal's structure and ground state.", "The crystal lies 37 meV per atom above another structure of this formula, one built by analogy with a form of SrSeO₄, in space group P2_1/c.", "Another structure of this formula, a measured one (COD 9004483) in space group Pnma, lies 34 meV per atom below the crystal."]}, "run_times": {"this_property": ["r²SCAN single point with electric field gradients (12 atoms, 243 k-points): 12 s on 4 vCPUs (Intel Xeon).", "r²SCAN single point (12 atoms, 243 k-points): 18 s on 4 vCPUs (Intel Xeon).", "Together these used 2.0 vCPU-minutes."]}}